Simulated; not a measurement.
{"formula": "Sr2CdTeO6", "space_group": "P2_1/c", "property": "barrier to an ion's migration", "of": {"ion": "Sr", "charge": 2, "mechanism": "vacancy", "path": "the easiest"}, "method": {"name": "r²SCAN in a supercell, on paths from nudged elastic bands in the learned potential PET-MAD", "program": "The DFT code, with UPET 0.3.1 and ASE 3.30 for the paths", "known_error": "For doubly charged ions in crystals without moments we have compared only four barriers with measurements, which plain r²SCAN missed by 0.1 to 0.3 eV, three of them too low."}, "notes": ["The barrier is the least energy, above the lowest form of one isolated vacancy, at which the hops that were found join into an endless path. The energy to make the vacancy, its binding to other defects, and zero-point motion are left out.", "The supercell has 80 atoms and repeats every 11.5 Å, with the crystal's lattice held. The vacancy is made by removing Sr²⁺, against a uniform background charge, so no polaron goes with it.", "The potential's own figures and the size corrections come from structures that the learned potential PET-MAD relaxed and DFT didn't. The potential was trained on r²SCAN, and has no notion of charge.", "Each energy has its own size correction, for the strain between the defect and its periodic copies, which the potential finds in a cell of 320 atoms. By a sum over point charges, the charge's interaction with its copies makes the barrier too high by about 0.8 eV divided by the static permittivity, which wasn't calculated.", "Fixed settings of the search for hops, unless a run says otherwise: BFGS relaxes the defect's forms to 0.015 eV/Å or for 150 steps, whichever comes first. Each hop is first relaxed halfway along, in up to 5 of the roomiest ways past the atoms in between. Only hops that may bear on a barrier, and a few more, get a band, by one of those ways. Another way gets one only if its middle lies below that band's top, so a lower way can be missed. A band starts with 5 to 9 images between its ends, and has springs of 1 eV/Å² and the improved tangent. FIRE moves it to 0.3 eV/Å or for 25 steps, and then, with its top image climbing and looser limits for the others, to 0.04 eV/Å or for 80 steps. A band that passes a resting place is split there. A top image that hasn't settled is then moved on its own, by BFGS. A hop is given up if its ends relax to other places, if over 0.12 eV/Å is left on its top image, or if an atom jumps over 2.2 Å between images. In a larger cell BFGS relaxes each form and saddle to 0.01 eV/Å or for 110 steps, with a saddle kept from moving along its unstable mode, or along its band if none is found. It counts as lost there if its fastest atom's distance to one of its 4 nearest neighbours changes by over 0.3 Å. Any band still running 120 minutes into the search is stopped, and so is any relaxation at 180 minutes.", "Fixed settings of the denser bands in PET-MAD: up to 12 hops that still have no saddle, and may decide the easiest path or the barrier that was asked for, get such bands from two starts, and keep the lower. Those have 7 to 35 images between their ends, whatever number the run has set, and springs of 5 eV/Å². FIRE moves them whole for up to 250 steps, and only then do their top images climb, by BFGS. They are given up 220 minutes into the search, and in this potential the search's other two limits on time are 180 minutes longer than usual.", "Fixed settings of DFT's correction of a hop: it takes up to 10 quasi-Newton steps, which start from the potential's force constants and move no atom over 0.2 Å. They end once the next is predicted to change the energy by under 0.02 eV, or 0.06 after the last that is allowed, and that change is added. A saddle whose first forces reach 0.15 eV/Å (rms) is also tested by a step off it, if any step is left.", "The values leave out spin–orbit coupling.", "The remaining notes are on the crystal's structure and ground state.", "The gap in r²SCAN is typically 20 to 30% too narrow, by our tests."], "structure": {"cell": {"a": 5.77, "b": 5.847, "c": 10.006, "beta": 125.3}, "sites": [["Sr", "4e", 0.2409, 0.0397, 0.7494], ["Cd", "2a", 0, 0, 0], ["Te", "2d", 0.5, 0, 0.5], ["O", "4e", 0.1927, 0.1903, 0.4613], ["O", "4e", 0.2685, 0.7318, 0.4544], ["O", "4e", 0.351, 0.0253, 0.2711]], "relaxed_in": "r²SCAN", "starting_structure": "a calculated one from the Open Quantum Materials Database"}, "values": {"barrier_eV": 2.64, "path_crosses_the_crystal": "along [101]", "hops_calculated_in_DFT": [{"between": "two Sr sites", "length_Å": 4.1, "saddle_above_the_lowest_form_eV": 2.62}, {"between": "two Sr sites", "length_Å": 4.12, "saddle_above_the_lowest_form_eV": 2.64}, {"between": "two Sr sites", "length_Å": 4.18, "direction": "along ⟨110⟩", "saddle_above_the_lowest_form_eV": 2.67}, {"between": "two Sr sites", "length_Å": 4.04, "direction": "along ⟨110⟩", "saddle_above_the_lowest_form_eV": 2.86}], "neighbours_of_the_moving_ion": {"at_the_limiting_saddle": "4 O at 2.29 to 2.40 Å and 2 Cd at 3.04 Å", "nearest_other_atom_there": "Te at 3.15 Å", "nearest_O_there_had_they_not_moved": "1.77 to 2.41 Å", "nearest_O_when_it_is_on_its_lattice_site": "8 at 2.51 to 2.89 Å"}, "size_correction_in_the_barrier_eV": -0.15, "by_the_learned_potential_alone": {"barrier_eV": 2.7, "energies_along_the_limiting_hop_without_size_correction_eV": [0.0, 0.28, 0.97, 2.1, 2.85, 2.14, 1.03, 0.3, 0.0], "limiting_hop_bows_by_Å": 0.1}}, "ground_state": {"method": "r²SCAN", "program": "dft", "energy_above_hull_meV_per_atom": 0, "magnetic_order": "none"}, "notes_on_the_results": {"notes": ["On the potential's vacancy and saddle, r²SCAN found forces of 0.08 eV/Å (rms). Relaxing them in r²SCAN moved atoms by up to 0.05 Å. That took 1 step for the vacancy and 1 step for the saddle.", "Joining hops into one network in all three directions takes 2.67 eV, by a calculation that rests partly on structures which only the potential relaxed.", "In the supercell the potential has 2.85 eV for the saddle that limits its own easiest path, and on the same structures, with no atom moved, a second potential, PET-OMat, has 2.75 eV.", "The search follows a limited number of forms and hops, and can miss a lower path. Of 8 candidate hops, 4 were followed to a saddle. The search dropped 4 of the 8 beforehand, for lying over about 5 eV halfway or for sliding to another resting place."]}, "run_times": {"this_property": ["The learned potential PET-MAD, relaxations and nudged elastic bands for a vacancy's hops, then single points of the smaller cell in PET-OMat (79 atoms, at least 4 paths, minima and saddles relaxed again with 319 atoms): 16 min on 16 vCPUs (AMD EPYC).", "The learned potential PET-MAD, finite-difference Hessian to precondition DFT's steps, 5 runs (79 atoms): 52 to 57 s each on 4 vCPUs (Intel Xeon), summing to 4.5 min.", "r²SCAN single point, 10 runs (79 atoms, 1 k-point, charged cell): 19 to 28 s each on 4 vCPUs, summing to 4.0 min.", "Together these used 4.9 vCPU-hours."]}}